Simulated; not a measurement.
{"formula": "C30H34Co2N4O8", "space_group": "P-1", "property": "orbital make-up of the electronic states", "method": {"name": "r²SCAN+rVV10, with Löwdin's projections of the states", "program": "our DFT code", "known_error": "In our tests on 61 crystals, our DFT code and VASP agreed within 0.05 eV on a centre and 1 point on a share nine times in ten, but another choice of orbitals often changes a share by 10 to 60% of itself, and typically moves a centre by 0.1 eV, or by 0.3 for an early metal's d and 0.7 for a metal's p."}, "notes": ["Our DFT code projects the states on free atoms' orbitals, made orthogonal by Löwdin's method, and our own script averages over energy, so counts and shares are approximate.", "A shell's centre is the mean energy of the middle 80% of its filled states, over all its element's atoms, and its marks are the means around their 10% and 90% points. Its count includes its share of the bonds, so a formally empty shell has one too.", "What a shell has below the lowest energy that is counted, as in the 2s bands of N, O and F, is left out, so its count can be short.", "Energies are from the valence-band top, and states are counted down to −12 eV. A shell may have gaps between its marks, so its centre is a mean and needn't be a level. Weight in a distant band can pull a mark far out, and the centre too.", "The shares of the highest filled and the lowest empty state are means over any states that are degenerate with them. Those within 0.3 eV can differ, since a flatter band nearby can outweigh that state.", "The rest of the states lies in shells that aren't named, such as most elements' outer s, or in no orbital, as between the atoms. Most metals' empty p shells aren't projected on, so their neighbours' counts and shares take in part of that weight.", "The remaining notes are on the crystal's structure and ground state.", "Without a U, the gap in r²SCAN+rVV10 of a compound with moments on an open d shell can be several times too narrow.", "r²SCAN+rVV10 can choose the wrong magnetic order, or give one to a crystal that really has none."], "caution": "The crystal's structure or ground state is in some doubt; see the notes after the results.", "structure": {"cell": {"a": 8.343, "b": 8.37, "c": 10.159, "alpha": 85, "beta": 79, "gamma": 82.57}, "sites": [["N", "2i", 0.2024, 0.3648, 0.1154], ["N", "2i", 0.2374, 0.6351, 0.7624], ["H", "2i", 0.0346, 0.845, 0.4899], ["H", "2i", 0.0557, 0.3175, 0.5501], ["H", "2i", 0.0575, 0.5299, 0.6999], ["H", "2i", 0.0951, 0.1724, 0.9616], ["H", "2i", 0.0864, -0.0279, 0.6766], ["H", "2i", 0.1161, 0.6913, 0.2183], ["H", "2i", 0.1479, 0.134, 0.7463], ["H", "2i", 0.1969, 0.8787, 0.0135], ["H", "2i", 0.2033, 0.8557, 0.2554], ["H", "2i", 0.2306, 0.4369, 0.1805], ["H", "2i", 0.2847, 0.0316, 0.4608], ["H", "2i", 0.2779, 0.3537, 0.9072], ["H", "2i", 0.382, -0.0136, 0.6], ["H", "2i", 0.4055, 0.7486, 0.8334], ["H", "2i", 0.3625, 0.1119, 0.2158], ["H", "2i", 0.4214, 0.4079, -0.0052], ["H", "2i", 0.4796, 0.1612, 0.7871], ["Co", "2i", 0.4301, 0.5371, 0.6257], ["C", "2i", -0.0019, 0.7925, 0.4068], ["C", "2i", 0.002, 0.228, 0.0388], ["C", "2i", 0.0455, 0.3291, 0.1268], ["C", "2i", 0.0817, 0.6069, 0.7729], ["C", "2i", 0.1297, 0.0911, 0.6521], ["C", "2i", 0.1602, 0.8009, 0.9475], ["C", "2i", 0.1487, 0.7471, 0.3016], ["C", "2i", 0.2776, 0.7297, 0.8479], ["C", "2i", 0.2945, 0.0753, 0.5571], ["C", "2i", 0.284, 0.6385, 0.3547], ["C", "2i", 0.3278, 0.326, 0], ["C", "2i", 0.3691, 0.2328, 0.5308], ["C", "2i", 0.4109, 0.1544, 0.0014], ["C", "2i", 0.4213, 0.062, 0.121], ["C", "2i", 0.4895, 0.0902, 0.8804], ["O", "2i", 0.2861, 0.6339, 0.4781], ["O", "2i", 0.3423, 0.3271, 0.6256], ["O", "2i", 0.392, 0.5598, 0.2703], ["O", "2i", 0.456, 0.2618, 0.4174]], "relaxed_in": "r²SCAN+rVV10", "starting_structure": "a measured one from the Crystallography Open Database"}, "values": {"filled_shells": {"N 2p": {"electrons_per_atom": 3.4, "centre_eV": -5.41, "lower_mark_eV": -9.5, "upper_mark_eV": -1.0}, "H 1s": {"electrons_per_atom": 0.7, "centre_eV": -6.06, "lower_mark_eV": -9.9, "upper_mark_eV": -3.4}, "Co 3d": {"electrons_per_atom": 7.2, "centre_eV": -2.06, "lower_mark_eV": -5.0, "upper_mark_eV": -0.1}, "C 2p": {"electrons_per_atom": 2.7, "centre_eV": -5.68, "lower_mark_eV": -9.3, "upper_mark_eV": -2.4}, "O 2p": {"electrons_per_atom": 4.7, "centre_eV": -4.57, "lower_mark_eV": -8.4, "upper_mark_eV": -1.9}}, "shares_within_0.3_eV_of_the_valence_band_top_percent": {"Co 3d": 77, "O 2p": 15, "C 2p": 6, "the rest": 2}, "shares_within_0.3_eV_of_the_conduction_band_bottom_percent": {"Co 3d": 87, "O 2p": 5, "C 2p": 5, "N 2p": 1, "the rest": 1}, "shares_of_the_highest_filled_state_percent": {"Co 3d": 85, "O 2p": 11, "C 2p": 3, "the rest": 1}, "shares_of_the_lowest_empty_state_percent": {"Co 3d": 88, "O 2p": 6, "C 2p": 4, "N 2p": 1, "the rest": 1}, "other_spins_edge_below_the_valence_band_top_eV": 0.27, "other_spins_edge_above_the_conduction_band_bottom_eV": 0.9, "top_and_bottom_have_opposite_spins": false}, "ground_state": {"method": "r²SCAN+rVV10", "program": "our DFT code", "energy_above_hull_meV_per_atom": 143, "magnetic_order": "ferromagnetic", "kind_of_order_is_decided_in_this_method": false}, "notes_on_the_results": {"notes": ["The remaining notes are on the crystal's structure and ground state.", "The magnetic order is undecided, since the lowest states are too close to rank with confidence."]}, "run_times": {"this_property": ["Our DFT code, r²SCAN+rVV10 single point with density of states (78 atoms, 3×3×3 k-mesh, 294-point k-mesh for the density of states, spin-polarised): 8.2 min on 16 vCPUs (AMD EPYC)."]}}